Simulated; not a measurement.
{"formula": "CaNi2(P2O7)2", "space_group": "P1", "property": "effective masses", "method": {"name": "r²SCAN+U without spin–orbit coupling or phonons, as the bare bands' conductivity masses, averaged over each edge's carriers at 300 K", "program": "The DFT code and BoltzTraP2 26.3.1"}, "notes": ["A carrier's mass is the harmonic mean over directions.", "The distance to the next band is the least at one k-point, among the states within 0.1 eV of the edge.", "The moments are held in their order, which a real crystal may have lost at 300 K. Another order, even of nearly the same energy, can halve or double a heavy mass.", "Values are capped at 50 mₑ. A heavier mass is only rough, and the interpolation's noise can make it far too light.", "These masses can depend strongly on the U, and with the same U two codes differed by a quarter in one of our tests. Real carriers in such a crystal may hop as small polarons, which are left out.", "The remaining notes are on the crystal's structure and ground state.", "In our tests on oxides, the gap in r²SCAN with a U missed measured ones by 0.5 eV on average, and was about as often too wide as too narrow.", "r²SCAN+U can choose the wrong magnetic order, or give one to a crystal that really has none."], "caution": "Some of these results are doubtful; see the notes after them.", "structure": {"cell": {"a": 6.425, "b": 6.437, "c": 6.544, "alpha": 67.09, "beta": 84.11, "gamma": 88.51}, "sites": [["Ca", "1a", -0.0119, -0.0012, -0.0087], ["Ni", "1a", 0.452, 0.971, 0.6439], ["Ni", "1a", 0.7405, 0.5503, 0.8487], ["P", "1a", 0.2318, 0.5103, 0.9634], ["P", "1a", 0.474, 0.0913, 0.1132], ["P", "1a", 0.7164, 0.4312, 0.3804], ["P", "1a", 0.9575, 0.0028, 0.5176], ["O", "1a", 0.002, 0.8919, 0.3572], ["O", "1a", 0.0542, 0.4479, 0.8618], ["O", "1a", 0.1385, 0.0213, 0.6416], ["O", "1a", 0.1497, 0.6483, 0.097], ["O", "1a", 0.3148, 0.2811, 0.1354], ["O", "1a", 0.3778, 0.0001, 0.9594], ["O", "1a", 0.4234, 0.6307, 0.8067], ["O", "1a", 0.49, 0.93, 0.3478], ["O", "1a", 0.511, 0.3007, 0.4856], ["O", "1a", 0.681, 0.2121, 0.9964], ["O", "1a", 0.7174, 0.6003, 0.1445], ["O", "1a", 0.7603, 0.5254, 0.5518], ["O", "1a", 0.7707, 0.9002, 0.6986], ["O", "1a", 0.8928, 0.2568, 0.372]], "relaxed_in": "r²SCAN+U (U = 2.4 eV on Ni)", "starting_structure": "a calculated one from the Alexandria database"}, "values": {"electron_mass_mₑ": 32, "electron_masses_by_direction_mₑ": {"at 5° from [11−1]": 12, "at 20° from [011]": "over 50", "at 17° from [1−11]": "over 50"}, "electron_density_of_states_mass_mₑ": 16, "effective_density_of_conduction_states_at_300_K_per_cm3": 1.6e+21, "distance_to_the_next_conduction_band_of_its_spin_eV": 0.15, "hole_mass_mₑ": 12, "hole_masses_by_direction_mₑ": {"at 15° from [11−1]": 6.6, "at 18° from [1−1−1]": 14, "at 4° from [1−11]": 29}, "hole_density_of_states_mass_mₑ": 7.7, "effective_density_of_valence_states_at_300_K_per_cm3": 5.4e+20, "distance_to_the_next_valence_band_of_its_spin_eV": 0.02}, "ground_state": {"method": "r²SCAN+U", "program": "dft", "energy_above_hull_meV_per_atom": 109, "magnetic_order": "antiferromagnetic"}, "notes_on_the_results": {"notes": ["Electrons: 11.9 mₑ at 5° from [11−1], 120 at 20° from [011] and 850 at 17° from [1−11], with a harmonic mean of 32.2. Their density-of-states mass, with all bands and valleys, is 16.1 mₑ. At the edge's own wavevector, the next band of its spin lies 0.25 eV higher. Among the states within 0.1 eV of the edge, that vertical distance falls to about 0.15 eV.", "The gap of these bands, 0.40 eV, is well under HSE06's, 1.11, but HSE06 can overstate the gaps of such compounds, so either may be the nearer.", "The real crystal may be a metal, without these band edges.", "The magnetic cell is twice as large as the crystal's primitive cell. That folds the bands, so the next band can be the same one, brought from another wavevector."], "on_the_method": {"known_error": "We have no test on magnets or on bands as narrow as its electrons' and holes', whose masses depend strongly on the functional and the U, and whose real carriers often hop as small polarons."}}, "run_times": {"this_property": ["r²SCAN+U single point with band energies, 7 runs (42 atoms, 90 k-points, spin-polarised): from 85 s (bands at 1 k-point) to 5.3 min (bands at 283 k-points) on 16 vCPUs (AMD EPYC), summing to 27 min.", "BoltzTraP2, band interpolation and Boltzmann transport (42 atoms, 18 bands, 305 irreducible k-points): 6 s on 4 vCPUs (AMD EPYC).", "Together these used 7.2 vCPU-hours."]}}